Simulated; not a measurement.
{"formula": "MgZrO3", "space_group": "R3c", "property": "elastic stiffness", "method": {"name": "r²SCAN, from the stresses under strains of about 1% with the atoms relaxed, at 0 K", "program": "dft", "known_error": "In our tests of r²SCAN on semiconductors and insulators without moments, the bulk modulus was typically 6% from the measured one (167 crystals), and the shear modulus 4%, mostly too high (57)."}, "notes": ["The constants are the independent ones, in Voigt's notation, with x along a and y in the plane of a and b.", "The first three moduli are a polycrystal's, as Hill's means of Reuss's and Voigt's bounds, and they give the sound speeds and the Debye temperature. The hydrostatic bulk modulus is a single crystal's, in the limit of zero pressure. The minimum conductivity is Cahill's estimate of what vibrations alone would carry in the same solid fully disordered, at high temperature, and isn't the crystal's.", "An elastically stable crystal can still have unstable vibrations.", "The remaining notes are on the crystal's structure and ground state.", "The gap in r²SCAN is typically 20 to 30% too narrow, by our tests."], "caution": "The crystal's structure or ground state is in some doubt; see the notes after the results.", "values": {"bulk_modulus_GPa": 161, "shear_modulus_GPa": 89.0, "young_modulus_GPa": 226, "poisson_ratio": 0.27, "elastically_stable": true, "elastic_constants_GPa": {"C11": 300, "C12": 126, "C13": 93.0, "C33": 244, "C44": 91.6, "C14": 6.1}, "density_g_per_cm3": 4.73, "hydrostatic_bulk_modulus_GPa": 160, "bulk_modulus_bounds_GPa": [160, 163], "shear_modulus_bounds_GPa": [88.7, 89.4], "universal_anisotropy_index": 0.06, "bulk_over_shear_modulus": 1.81, "young_moduli_along_x_y_z_GPa": [232, 232, 203], "linear_compressibilities_along_x_y_z_per_TPa": [1.74, 1.74, 2.77], "longitudinal_sound_speed_km_per_s": 7.7, "transverse_sound_speed_km_per_s": 4.34, "mean_sound_speed_km_per_s": 4.83, "debye_temperature_K": 637, "minimum_lattice_thermal_conductivity_W_per_m_K": 1.8}, "structure": {"cell": {"a": 5.288, "c": 14.237}, "sites": [["Mg", "6a", 0, 0, 0], ["Zr", "6a", 0, 0, 0.2119], ["O", "18b", 0.0326, 0.3642, 0.2724]], "relaxed_in": "r²SCAN", "starting_structure": "a calculated one from the Alexandria database"}, "ground_state": {"method": "r²SCAN", "program": "dft", "energy_above_hull_meV_per_atom": 48, "magnetic_order": "none"}, "notes_on_the_results": {"notes": ["The remaining notes are on the crystal's structure and ground state.", "Learned potentials relaxed some other structures of this formula and put them higher, and DFT didn't calculate them, so one may still be lower."]}, "run_times": {"this_property": ["r²SCAN relaxation in a fixed cell for the elastic constants (10 atoms, 196 k-points, 5 steps): 3 s on one H100 GPU.", "r²SCAN relaxation in a fixed cell for the elastic constants, 3 runs (10 atoms, 196 k-points, 5 steps): 20 to 60 s each on 4 vCPUs, summing to 1.9 min.", "Together these used 7.7 vCPU-minutes and 3 s of an H100."]}}